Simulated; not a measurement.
{"formula": "La4CoSn8", "space_group": "Pmm2", "property": "relaxed structure and formation energy", "method": {"name": "r²SCAN", "program": "dft", "known_error": "On magnetic metals in our tests, it missed measured formation enthalpies by 0.08 eV per atom and volumes by 2% on average. Its competing phases and elements may have used any of our builds. Put on one zero, their energies agreed within 0.13 meV per atom in nine of ten, but about one magnetic run in fifty ended in another state."}, "notes": ["A learned potential took the relaxation's first steps, and DFT finished it. No distortion of lower symmetry was looked for, except any that an order of spins or orbitals brings, so the crystal may be unstable against one.", "The values with spin–orbit coupling rest on a further run, with no atom moved and the spins started along c. All the others leave it out.", "The hull is built from a list of measured and predicted phases of these elements, in the same method. Most of those were relaxed by a learned potential and then loosely by DFT, which in a few left the potential's cell as it was.", "In our tests the cohesive energies of 22 transition metals missed by 0.4 eV per atom on average, and a compound carries its elements' errors in proportion.", "The states at the Fermi level are averaged over about 0.1 eV.", "A label such as La1 counts that element's sites, in the structure's order.", "The formation energy is relative to double hcp La, ferromagnetic fcc Co (lower in r²SCAN than its usual form) and grey Sn.", "Our list of phases has no other structure of this formula, so none was compared.", "r²SCAN puts the magnetic metals Cr, Fe and Co too low in energy beside many of their compounds, so one that has been made can seem unstable, most of all where that element is among its competing phases. In our tests, the formation energies of CoSb, Co₂P, Zr₂Co, HfCo₂, FeGe, FeSi and Cr₃Si lay about 0.1 to 0.2 eV per atom above measured ones, but those of Pt's alloys with Cr or Fe (CrPt₃, FePt, FePt₃ and Fe₃Pt) lay about as far below. r²SCAN puts grey tin, the reference for Sn, about 0.1 eV per atom too far below white tin, the metal (against the real difference in Mehl et al., arXiv:2010.07168). So a metal's formation energy can be about 0.1 eV too high for each Sn atom, as our fit to measured intermetallics also finds, with a wide scatter. That changes its energy above the hull only where elemental Sn is a competing phase.", "r²SCAN can give a metal moments that are too large, or that the real one lacks, and can choose the wrong order."], "values": {"formation_energy_eV_per_atom": -0.654, "energy_above_hull_meV_per_atom": 17, "cohesive_energy_eV_per_atom": 4.23, "band_gap_eV": 0.0, "states_at_fermi_level_per_eV_per_atom": 0.4, "unenhanced_sommerfeld_coefficient_mJ_per_K2_per_mol_of_atoms": 0.94, "density_g_per_cm3": 7.05, "volume_Å3_per_atom": 28.35, "magnetic_order": "antiferromagnetic", "kind_of_order_is_decided_in_this_method": true, "net_moment_μB_per_formula_unit": 0.0, "formation_energy_with_spin_orbit_eV_per_atom": -0.657, "band_gap_with_spin_orbit_eV": 0.0, "states_at_fermi_level_with_spin_orbit_per_eV_per_atom": 0.4, "dimensions_of_bonding": 3, "is_polar": true, "nearest_neighbours_Å": {"Co–Sn": 2.54, "Sn–Sn": 2.91, "La–Sn": 3.32}, "neighbours": {"La1, La2 and La3": "10 Sn at 3.32 to 3.65 Å", "La4": "10 Sn at 3.36 to 3.69 Å and 4 Co at 3.53 Å", "Co": "5 Sn (2 at 2.54, 1 at 2.56 and 2 at 2.59 Å) and 4 La at 3.53 Å", "Sn1 and Sn8": "4 Sn at 3.20 Å and 4 La at 3.43 to 3.49 Å", "Sn2": "1 Co at 2.56 Å, 2 Sn at 2.91 Å and 6 La (4 at 3.36 and 2 at 3.57 Å)", "Sn3, Sn5 and Sn7": "2 Sn at 2.91 to 2.93 Å (100 to 101° apart) and 6 La at 3.32 to 3.69 Å", "Sn4 and Sn6": "2 Co at 2.54 to 2.59 Å (124° apart), 4 Sn at 3.20 Å and 4 La at 3.37 to 3.54 Å"}, "lowest_mixture_of_other_formulas": [{"formula": "La3Sn5", "space_group": "Fdd2", "share_of_atoms": 0.492, "formation_energy_eV_per_atom": -0.801, "structure_is_by_analogy": true}, {"formula": "La2Sn5", "space_group": "Cmmm", "share_of_atoms": 0.431, "formation_energy_eV_per_atom": -0.641, "structure_is_from": "the Materials Project"}, {"formula": "Co", "share_of_atoms": 0.077}], "energy_above_that_mixture_meV_per_atom": 17}, "structure": {"cell": {"a": 4.483, "b": 4.557, "c": 18.041}, "sites": [["La", "1a", 0, 0, 0], ["La", "1b", 0, 0.5, 0.4997], ["La", "1c", 0.5, 0, 0.2099], ["La", "1d", 0.5, 0.5, 0.7105], ["Co", "1a", 0, 0, 0.794], ["Sn", "1a", 0, 0, 0.3579], ["Sn", "1a", 0, 0, 0.6523], ["Sn", "1b", 0, 0.5, 0.1584], ["Sn", "1b", 0, 0.5, 0.8618], ["Sn", "1c", 0.5, 0, 0.5496], ["Sn", "1c", 0.5, 0, 0.8608], ["Sn", "1d", 0.5, 0.5, 0.0539], ["Sn", "1d", 0.5, 0.5, 0.352]], "relaxed_in": "r²SCAN", "before_relaxation": {"source": "a calculated one from the Alexandria database", "space_group": "Pmm2", "cell": {"a": 4.532, "b": 4.632, "c": 17.219}, "sites": [["La", "1a", 0, 0, 0], ["La", "1b", 0, 0.5, 0.4962], ["La", "1c", 0.5, 0, 0.2002], ["La", "1d", 0.5, 0.5, 0.7041], ["Co", "1a", 0, 0, 0.7933], ["Sn", "1a", 0, 0, 0.3504], ["Sn", "1a", 0, 0, 0.6479], ["Sn", "1b", 0, 0.5, 0.1608], ["Sn", "1b", 0, 0.5, 0.8589], ["Sn", "1c", 0.5, 0, 0.534], ["Sn", "1c", 0.5, 0, 0.8587], ["Sn", "1d", 0.5, 0.5, 0.0413], ["Sn", "1d", 0.5, 0.5, 0.3454]]}}, "run_times": {"relaxation_and_ground_state": ["The learned potential PET-OMat, first guess at the structure, which DFT may not use (13 atoms): 8 s on 4 vCPUs (AMD EPYC).", "r²SCAN single point, 12 runs: from 33 s (13 atoms, 80 k-points, light settings) to 4.5 min (26 atoms, 40 k-points, spin-polarised, light settings) on 4 vCPUs, summing to 24 min.", "r²SCAN single point, 3 runs (26 atoms, spin-polarised): from 25 s (40 k-points, light settings) to 82 s (128 k-points) on 16 vCPUs (AMD EPYC), summing to 2.5 min.", "r²SCAN single point (26 atoms, 128 k-points, spin-polarised): 5 s on one H100 GPU.", "r²SCAN relaxation (13 atoms, 112 k-points, spin-polarised, 6 steps): 6.9 min on 4 vCPUs (Intel Xeon Platinum 8259CL).", "r²SCAN relaxation (26 atoms, 64 k-points, spin-polarised, 5 steps): 53 s on 16 vCPUs (AMD EPYC).", "r²SCAN relaxation (26 atoms, 56 k-points, spin-polarised, 5 steps): 6 s on one H100 GPU.", "r²SCAN single point with band energies (26 atoms, 128 k-points, bands at 84 k-points, spin-polarised): 3.2 min on 16 vCPUs (AMD EPYC).", "r²SCAN single point with density of states (26 atoms, 30 k-points, 240-point k-mesh for the density of states, spin-polarised): 66 s on 16 vCPUs (AMD EPYC).", "r²SCAN+SOC single point with density of states (26 atoms, 30 k-points, 240-point k-mesh for the density of states): 32 min on 16 vCPUs (AMD EPYC).", "Together these used 13 vCPU-hours and 11 s of an H100."]}}